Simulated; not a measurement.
{"formula": "Ba3PtS2", "space_group": "Immm", "property": "surface energy and band edges", "of": {"face": "(0 0 1)", "termination": "half a plane of BaPt, with BaS at 2.27 Å beneath it as cut"}, "method": {"name": "r²SCAN+rVV10 on a slab, with HSE06 for the band edges that are marked so", "program": "dft", "known_error": "In our tests on ten faces, ionisation energies were on average 0.4 eV off in HSE06 and 0.8 in r²SCAN, and up to 1.1 and 1.7 too low (MgO), and seven faces' affinities 0.3 and 0.4 eV off on average, and up to 0.9 and 1.2; the surface energy is untested."}, "notes": ["The cut leaves half of one plane on each side, and a face that ends in a whole plane can have very different values.", "The cut breaks 7.0 Ba–Pt (3.19 Å) and 7.0 Ba–S (3.19 Å) bonds per nm², for the two new faces together.", "The slab is bare and stoichiometric. A learned potential (PET-OMat) chose its cut and starting positions, from which r²SCAN+rVV10 relaxed it, with its middle held. A reconstruction may have been missed.", "The remaining notes are on the crystal's structure and ground state.", "The gap in r²SCAN+rVV10 is typically 20 to 30% too narrow, by our tests.", "With spin–orbit coupling a gap in r²SCAN+rVV10 is usually too narrow, so it needn't be nearer the real one than the gap without."], "structure": {"cell": {"a": 4.498, "b": 6.372, "c": 13.556}, "sites": [["Ba", "2a", 0, 0, 0], ["Ba", "4i", 0, 0, 0.3329], ["Pt", "2d", 0.5, 0, 0.5], ["S", "4j", 0.5, 0, 0.1674]], "relaxed_in": "r²SCAN+rVV10", "starting_structure": "a calculated one from the Alexandria database", "slab": {"atoms": 36, "thickness_A": 20.3, "surface_cell": {"a": 6.37, "b": 9.0, "gamma": 90.0}}}, "values": {"surface_energy_J_per_m2": 0.68, "ionisation_energy_eV": 4.34, "electron_affinity_eV": 2.03, "ionisation_energy_hse06_eV": 4.39, "electron_affinity_hse06_eV": 1.83, "gap_at_face_eV": 2.31, "tensile_surface_stress_averaged_over_directions_N_per_m": 0.3, "outer_atoms_move_out_from_slab_middle_A": {"Ba": -0.22, "Pt": -0.13}}, "ground_state": {"method": "r²SCAN+rVV10", "program": "dft", "energy_above_hull_meV_per_atom": 61, "magnetic_order": "none"}, "notes_on_the_results": {"notes": ["The values leave out spin–orbit coupling, which takes the crystal's gap from 2.31 to 2.06 eV, and can move both band edges."]}, "run_times": {"this_property": ["The learned potential PET-OMat, first guess at the structure, which DFT may not use (6 atoms): 12 s on 4 vCPUs (AMD EPYC).", "The learned potential PET-OMat, screening and relaxations of candidate slabs, 3 runs (at most 128 atoms): from 26 s (1 face) to 2.8 min (14 faces) on 16 vCPUs, summing to 3.8 min.", "r²SCAN+rVV10 relaxation in a fixed cell, 6 runs (cell with vacuum): from 19 s (30 atoms, 8 k-points, 5 steps) to 40 s (36 atoms, 6 k-points, 4 steps) on 16 vCPUs (Intel Xeon), summing to 2.9 min.", "r²SCAN+rVV10 single point, 6 runs (cell with vacuum): from 18 s (30 atoms, 8 k-points) to 37 s (42 atoms, 8 k-points) on 16 vCPUs (Intel Xeon), summing to 2.4 min.", "r²SCAN+rVV10 single point, 6 runs: from 17 s (6 atoms, 80 k-points) to 37 s (30 atoms, 4 k-points, cell with vacuum) on 4 vCPUs (Intel Xeon), summing to 2.6 min.", "r²SCAN+rVV10 single point with band energies, 3 runs (cell with vacuum): from 62 s (36 atoms, 12 k-points, bands at 16 k-points) to 83 s (42 atoms, 10 k-points, bands at 21 k-points) on 16 vCPUs (Intel Xeon), summing to 3.5 min.", "r²SCAN+rVV10 single point with band energies (6 atoms, 48 k-points, bands at 1 k-point): 8 s on 4 vCPUs (Intel Xeon).", "HSE06 single point with band energies (6 atoms, 48 k-points, bands at 3 k-points): 14 s on 16 vCPUs (AMD EPYC).", "HSE06 single point, 3 runs (cell with vacuum): from 46 s (30 atoms, 4 k-points) to 70 s (24 atoms, 4 k-points) on 16 vCPUs (Intel Xeon), summing to 3.0 min.", "Together these used 4.4 vCPU-hours.", "These runs were for 3 cuts of its faces together."]}}